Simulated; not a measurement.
{"formula": "BaAg2ZrS4", "space_group": "I222", "property": "spin–orbit splittings at the band edges", "method": {"name": "r²SCAN with spin–orbit coupling", "program": "dft", "known_error": "In our tests on 11 semiconductors with no atom heavier than tellurium, r²SCAN's split-off energies were typically 5% under the measured ones (in Carrier and Wei, arXiv:cond-mat/0403409), while its gaps are usually too narrow, and its spin splittings have had only one test against measurement (Sakano et al., arXiv:1205.3005)."}, "notes": ["The bands, and so the gap, were made self-consistent with spin–orbit coupling, with no atom moved.", "Coordinates of k are in the reciprocal axes of the conventional cell.", "The remaining notes are on the crystal's structure and ground state.", "r²SCAN+rVV10 puts Cu's and Ag's filled d levels too high, so such a compound's gap is typically 0.6 to 1.1 eV too narrow, and can close."], "structure": {"cell": {"a": 6.613, "b": 7.245, "c": 8.259}, "sites": [["Ag", "4i", 0, 0, 0.3257], ["Ba", "2b", 0.5, 0, 0], ["Zr", "2d", 0, 0.5, 0], ["S", "8k", 0.1997, 0.3009, 0.1729]], "relaxed_in": "r²SCAN+rVV10", "starting_structure": "a calculated one from the Alexandria database"}, "values": {"r²SCAN_gap_without_the_coupling_eV": 1.1, "r²SCAN_gap_with_the_coupling_eV": 1.09, "valence_top_at": "zone-boundary point k = (0, 0, 1)", "conduction_bottom_at": "near k = (0.67, 0, 0)", "valence_spin_splitting_meV": 0, "valence_spin_splitting_coefficient_α_eV_Å": 0.1, "conduction_spin_splitting_meV": 4}, "ground_state": {"method": "r²SCAN+rVV10", "program": "dft", "energy_above_hull_meV_per_atom": 71, "magnetic_order": "none"}, "notes_on_the_results": {"notes": ["Without the coupling, neither edge is a threefold level that lies clear of the other bands, so no split-off energy is given.", "Spins at the valence edge: the band's two branches lie within 1 meV of each other. Near the zone-boundary point k = (0, 0, 1) they part by 2αk, with a linear coefficient α of 0.10 eV Å across [1 0 0] and next to nothing along it. The spins turn the opposite way to k as k goes round the point, in Dresselhaus's pattern. Their component along any one axis makes up at most 53% of their squared length, with each direction of k weighted by its splitting squared. Rashba's pattern makes up 0% of the spins' squared length, with the same weights.", "Spins at the conduction edge: the band's two branches lie 4.5 meV apart. The edge is a valley away from the k-points at which time reversal makes them meet, so it has no linear coefficient. Of such points the band comes nearest to the edge at Γ, 185 meV higher, near which its branches part by 2αk, with α of 0.11 eV Å along [1 0 0] and under 0.05 across it."]}, "run_times": {"this_property": ["r²SCAN single point, 2 runs (8 atoms): 8 s (4×4×4 k-mesh) and 13 s (192 k-points) on 4 vCPUs (AMD EPYC).", "r²SCAN single point with band energies, 3 runs (8 atoms, 4×4×4 k-mesh): from 10 s (bands at 12 k-points) to 18 s (bands at 70 k-points) on 4 vCPUs (AMD EPYC), summing to 43 s.", "r²SCAN+SOC single point with band energies (8 atoms, 4×4×4 k-mesh, with a search for the band edges over many further k-points): 16 s on 16 vCPUs (AMD EPYC).", "Together these used 8.5 vCPU-minutes."]}}